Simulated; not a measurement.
{"formula": "C4H6MnO5", "space_group": "Pna2_1", "property": "magnetic ground state among collinear orders", "method": {"name": "r²SCAN+U+rVV10 (U = 1.7 eV on Mn)", "program": "dft", "known_error": "On oxides and halides with a U in our tests, it told rightly whether a magnet has a net moment or is an antiferromagnet in 158 of 184, missed measured ordered moments by 0.3 μB on average, and gave an order to 10 of 11 that really have none. Its competing phases and elements may have used one too. Put on one zero, their energies agreed within 0.13 meV per atom in nine of ten, but about one magnetic run in fifty ended in another state."}, "notes": ["The moments are spins alone, and a site's is that within a sphere whose radius is about 0.4 of its atom's shortest bond.", "In our tests on oxides of divalent Mn or Ni, the gap in r²SCAN with a U was mostly too narrow, by up to 1.8 eV."], "caution": "Some of these results are doubtful; see the notes after them.", "structure": {"cell": {"a": 8.054, "b": 8.24, "c": 9.45}, "sites": [["Mn", "4a", 0.2172, 0.2177, 0], ["H", "4a", -0.0042, 0.3563, 0.2389], ["H", "4a", 0.0302, 0.7528, 0.9839], ["H", "4a", 0.0027, 0.0441, 0.1573], ["H", "4a", 0.1566, 0.1815, 0.405], ["H", "4a", 0.1606, 0.3404, 0.5316], ["H", "4a", 0.1818, -0.0011, 0.2177], ["C", "4a", 0.0345, 0.4484, 0.8824], ["C", "4a", 0.0668, 0.4128, 0.3239], ["C", "4a", 0.0902, 0.2876, 0.4443], ["C", "4a", 0.2375, 0.4595, 0.2661], ["O", "4a", 0.029, 0.6507, 0.4713], ["O", "4a", 0.1205, 0.032, 0.1329], ["O", "4a", 0.1794, 0.0715, 0.82], ["O", "4a", 0.1855, 0.4354, 0.8515], ["O", "4a", 0.2052, 0.8752, 0.6648]], "relaxed_in": "r²SCAN+U+rVV10 (U = 1.7 eV on Mn)", "starting_structure": "a measured one from the Crystallography Open Database"}, "values": {"magnetic_order": "antiferromagnetic", "kind_of_order_is_decided_in_this_method": true, "net_moment_μB_per_formula_unit": 0.0, "site_moments_μB": {"Mn": [4.21, -4.21]}, "list_of_orders": [{"order": "the ground state's order (spins opposed in all of the Mn–Mn pairs at 4.06 Å, all at 6.29 Å and none at 6.89 Å)", "energy_meV_per_magnetic_atom": -6.5}, {"order": "spins opposed in all of the Mn–Mn pairs at 4.06 Å, half at 6.29 Å and half at 6.89 Å", "energy_meV_per_magnetic_atom": -5.8}, {"order": "spins opposed in all of the Mn–Mn pairs at 4.06 Å, none at 6.29 Å and all at 6.89 Å", "energy_meV_per_magnetic_atom": -5.0}, {"order": "spins opposed in half of the Mn–Mn pairs at 4.06 Å, half at 6.29 Å and half at 6.89 Å", "energy_meV_per_magnetic_atom": -4.2}, {"order": "parallel spins", "energy_meV_per_magnetic_atom": 0}]}, "ground_state": {"method": "r²SCAN+U+rVV10", "program": "dft", "energy_above_hull_meV_per_atom": 92}, "notes_on_the_results": {"notes": ["By their coarse meshes of k-points, the list's energies can be several meV off.", "Spins are opposed in all of the Mn–Mn pairs at 4.06 Å. The spins form alternating (101) layers, 3.1 Å apart.", "This is the lowest state found from 11 collinear starts. The list's distances and energies, per Mn, are from rougher runs with fewer k-points, on the structure relaxed from parallel spins. With the full k-points, and relaxed only where that promised a gain, this state lies 6.5 meV per Mn below parallel spins. Relaxing this order promised next to no gain, so its structure is the one to which the parallel start relaxed. The list leaves out further states, from −3.4 up."]}}